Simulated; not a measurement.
{"formula": "SrCl2", "space_group": "Fm-3m", "property": "the elastic constants, and the bulk, shear and Young's moduli", "method": {"name": "small strains, starting from the crystal as relaxed in PBE+D3", "program": "our DFT code", "run_in": "PBE+D3", "as_run": ["Our DFT code strained the relaxed crystal, in PBE+D3."], "in_general": "The cell is strained slightly along each independent direction, its atoms are relaxed, and the elastic constants are read from the stresses, in the ground state's own method and magnetic order. The moduli are Hill's means for a dense polycrystal at 0 K. They say how a perfect crystal gives at first, and nothing of when it yields or breaks. Our DFT code, VASP or ABINIT gives the forces and stresses, and our own scripts fit the constants to them. Outside our DFT code they also relax the atoms, and they correct VASP's stress for its cutoff."}, "notes": ["Our DFT code strained the relaxed crystal, in PBE+D3."], "structure": {"cell": {"a": 6.958}, "sites": [["Sr", "4a", 0, 0, 0], ["Cl", "8c", 0.25, 0.25, 0.25]], "relaxed_in": "PBE+D3", "starting_structure": "a measured one from the Crystallography Open Database"}, "values": {"bulk_modulus_in_GPa": 37, "shear_modulus_in_GPa": 14, "Young's_modulus_in_GPa": 38}, "notes_on_the_results": {"notes": ["Elastic constants in GPa (atoms relaxed under strains of about 1%): C₁₁ = 71.4, C₁₂ = 19.3, C₄₄ = 9.4.", "A polycrystal, by Hill's mean: bulk modulus 36.7 GPa, shear modulus 14.4 GPa, Young's modulus 38.1 GPa, Poisson's ratio 0.33."]}, "run_times": {"this_calculation": ["Our DFT code, PBE+D3 relaxation in a fixed cell for the elastic constants, 2 runs (3 atoms, 6×6×6 k-mesh): 2 s (3 steps) and 6 s (2 steps) on 4 vCPUs (Intel Xeon)."]}}